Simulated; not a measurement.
{"formula": "CoFeAlO4", "space_group": "P4_122", "property": "magnetic ordering temperature, exchange couplings and magnons", "method": {"name": "r²SCAN linear response, with a classical Monte Carlo", "program": "The DFT code and UppASD 6.0.2"}, "notes": ["These values belong to the calculated collinear order, which may well not be the real one, and another order would have others.", "The spins are turned slightly, with all the electrons free to relax, and the energy is mapped on E = −Σ J e·e over pairs of unit vectors, so a positive J favours parallel spins.", "The response leaves out the U with which the crystal was relaxed.", "The model leaves out anisotropy, which can hold a collinear order against a small gain.", "The Curie–Weiss temperature is much rougher than an ordering temperature, and can have the wrong sign where couplings compete.", "A coupling's neighbours are the number of such pairs that an atom of its first site has, on average.", "An element's sites are numbered as they come in the structure.", "The remaining notes are on the crystal's structure and ground state.", "In our tests on oxides, the gap in r²SCAN with a U missed measured ones by 0.5 eV on average, and was about as often too wide as too narrow.", "r²SCAN+U can choose the wrong magnetic order, or give one to a crystal that really has none."], "caution": "Some of these results are doubtful; see the notes after them.", "structure": {"cell": {"a": 5.865, "c": 8.25}, "sites": [["Co", "4c", 0.2509, 0.2509, 0.375], ["Fe", "4a", 0, 0.2573, 0], ["Al", "4b", 0.5, 0.2576, 0], ["O", "8d", 0.032, 0.2622, 0.7546], ["O", "8d", 0.2622, 0.4801, 0.9812]], "relaxed_in": "r²SCAN+U (U = 2.3 eV on Co and 2.5 eV on Fe)", "starting_structure": "a calculated one from the Open Quantum Materials Database"}, "values": {"curie_temperature_K": null, "mean_field_temperature_K": null, "curie_weiss_temperature_K": -338, "model_keeps_the_order": false, "magnon_bandwidth_meV": null, "mean_spins_with_what_they_induce_μB": {"Co": 2.87, "Fe": 4.87}, "chief_couplings": [{"pair": "Fe–Fe", "distance_Å": 2.97, "neighbours": 2, "spins": "parallel", "J_meV": -9.3}, {"pair": "Fe–Fe", "distance_Å": 5.86, "neighbours": 2, "spins": "parallel", "J_meV": -3.0}, {"pair": "Fe–Fe", "distance_Å": 5.86, "neighbours": 2, "spins": "parallel", "J_meV": -0.8}, {"pair": "Co–Fe", "distance_Å": 3.4, "neighbours": 2, "spins": "opposed", "J_meV": -10.7}, {"pair": "Co–Fe", "distance_Å": 3.43, "neighbours": 2, "spins": "opposed", "J_meV": -10.9}, {"pair": "Co–Fe", "distance_Å": 3.48, "neighbours": 2, "spins": "opposed", "J_meV": -12.9}, {"pair": "Co–Co", "distance_Å": 3.58, "neighbours": 2, "spins": "parallel", "J_meV": -2.0}, {"pair": "Co–Co", "distance_Å": 3.59, "neighbours": 2, "spins": "parallel", "J_meV": -2.4}]}, "ground_state": {"method": "r²SCAN+U", "program": "dft", "energy_above_hull_meV_per_atom": 11, "magnetic_order": "ferrimagnetic"}, "notes_on_the_results": {"notes": ["In this calculation it is an insulator, with a gap of 0.50 eV. That is judged on a k-mesh, between whose points so narrow a gap may close. The moment on O1 (0.17 μB) counts as induced, and not as a spin. Induced moments are by Hirshfeld's partitioning.", "All of one atom's couplings add up to: Co +55.1, Fe +39.4 meV. In such a sum each counts as positive where it favours this order. The model fades them out between 7 and 14 Å, and each sum is of the faded ones, though the chief couplings are given whole. In the model, parallel spins lie 70 meV per spin above this order, with the structure held.", "Cooled in UppASD, the model ends in a spiral or canted state, 0.23 meV per spin below this order. That gain is 0.9% of the cooled state's energy. In that state the Fe–Fe pairs at 2.97 Å that are parallel in this order have a mean cosine of +0.29, and the Co–Fe pairs at 3.48 Å that are opposed in this order have a mean cosine of −0.80.", "In a classical Monte Carlo (UppASD) the cooled state orders at 91 K, against 184 K in mean field. Since that state isn't the collinear order that was calculated, neither of its temperatures is given as a value. Couplings from small turns may not hold so far from the calculated order, so they suggest only that turning some spins would lower it. In a ferrimagnet the Curie–Weiss temperature describes only the susceptibility far above the transition, and says little about the transition itself.", "The response is on a k-mesh of 108 points, with a smearing of 0.05 eV.", "With the same couplings, quantum spins that all had one S would have mean-field and Curie–Weiss temperatures (S + 1)/S times as large as these classical ones. But the model's moments differ in size, and if the real spins do too, no such factor holds.", "For Cr, Mn, Fe and Ni, r²SCAN's couplings are usually too strong (judging by Alaei et al., arXiv:2504.15764). Classical spins order too low, which partly hides that in the temperature."]}, "run_times": {"this_property": ["r²SCAN single point (28 atoms, 64 k-points, spin-polarised, light settings): 64 s on 4 vCPUs (AMD EPYC).", "r²SCAN single point with exchange couplings (28 atoms, 108 k-points, spin-polarised): 11 min on 16 vCPUs (Intel Xeon).", "UppASD, classical Heisenberg Monte Carlo temperature scan with the model's ground state (8 spins and 1,288 couplings per cell, supercells of some thousands of spins): 2.6 min on 2 vCPUs (AMD EPYC).", "Together these used 3.1 vCPU-hours."]}}